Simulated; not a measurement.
{"formula": "MgMnP2O7", "space_group": "P-1", "property": "Bader charges", "method": {"name": "r²SCAN+U (U = 1.7 eV on Mn), with Bader's analysis of the density", "program": "our DFT code", "known_error": "In our tests on over 100 crystals, our DFT code's and VASP's mean charges of an element differed by 0.01 e in the median, and by about 0.3 e at most, in perchlorates, where our DFT code's match a calculation with all the electrons."}, "notes": ["Sites are numbered by element in the order of the structure's list, and are given only where an element's atoms differ by 0.05 e or more.", "A Bader charge is not an oxidation state: in a salt it's usually smaller, and in an alloy it also counts how the atoms share the space.", "Our own script averages the atoms' charges, and gives any maximum of the density on a bond between two like atoms of a non-metal or metalloid to those atoms.", "The remaining notes are on the crystal's structure and ground state.", "In our tests on oxides of divalent Mn or Ni, the gap in r²SCAN with a U was mostly too narrow, by up to 1.8 eV.", "r²SCAN+U can choose the wrong magnetic order, or give one to a crystal that really has none."], "structure": {"cell": {"a": 6.266, "b": 6.639, "c": 6.914, "alpha": 78.69, "beta": 63.72, "gamma": 80.48}, "sites": [["Mg", "2i", 0.2, 0.16, 0.3731], ["Mn", "2i", 0.3919, 0.3124, 0.723], ["P", "2i", 0.1413, 0.6336, 0.1965], ["P", "2i", 0.2617, 0.8255, 0.7443], ["O", "2i", 0.0866, 0.7574, 0.9916], ["O", "2i", 0.0961, 0.927, 0.6386], ["O", "2i", 0.1097, 0.3405, 0.6188], ["O", "2i", 0.2221, 0.4129, 0.1513], ["O", "2i", 0.3162, 0.7509, 0.2134], ["O", "2i", 0.4054, 0.6353, 0.6445], ["O", "2i", 0.4355, 0.9689, 0.7343]], "relaxed_in": "r²SCAN+U (U = 1.7 eV on Mn)", "starting_structure": "a calculated one from the Materials Project"}, "values": {"mean_charges_e": {"Mg": 1.79, "Mn": 1.61, "P": 3.88, "O": -1.59}, "charges_of_unlike_sites_e": {"O1": -1.62, "O2": -1.63, "O3": -1.59, "O4": -1.6, "O5": -1.56, "O6": -1.57, "O7": -1.6}, "mean_basin_volumes_Å3": {"Mg": 5.2, "Mn": 11.0, "P": 2.8, "O": 14.9}}, "ground_state": {"method": "r²SCAN+U", "program": "our DFT code", "energy_above_hull_meV_per_atom": 40, "magnetic_order": "antiferromagnetic"}, "notes_on_the_results": {"notes": ["The remaining notes are on the crystal's structure and ground state.", "The crystal lies 40 meV per atom above another structure of this formula, one from the Materials Project in space group C2."]}, "run_times": {"this_property": ["Our DFT code, r²SCAN+U single point with Bader charges (44 atoms, 90 k-points, spin-polarised): 69 s on 16 vCPUs (AMD EPYC)."]}}